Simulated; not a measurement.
{"formula": "Sn7Te10", "space_group": "R-3m", "property": "Raman spectrum", "method": {"name": "harmonic modes at Γ, from force constants by displacements in r²SCAN+rVV10", "program": "The DFT code, with our own scripts for the modes and their symmetries", "known_error": "In our tests on 8 metals, half of 23 measured Raman lines were met within 2.1%, but three were 13 to 15% off."}, "notes": ["Only a few kinds of bond are examined in naming a mode's motion, so it may also stretch others.", "The lines' areas aren't calculated.", "The k-points can move a metal's low modes far: in our tests a denser mesh raised one by half in one metal, and made a large imaginary one real in another.", "The values leave out spin–orbit coupling."], "caution": "Some of these results are doubtful; see the notes after them.", "structure": {"cell": {"a": 4.272, "c": 102.278}, "sites": [["Sn", "3a", 0, 0, 0], ["Sn", "6c", 0, 0, 0.2346], ["Sn", "6c", 0, 0, 0.2955], ["Sn", "6c", 0, 0, 0.4699], ["Te", "6c", 0, 0, 0.0538], ["Te", "6c", 0, 0, 0.1177], ["Te", "6c", 0, 0, 0.1807], ["Te", "6c", 0, 0, 0.3512], ["Te", "6c", 0, 0, 0.416]], "relaxed_in": "r²SCAN+rVV10", "starting_structure": "a guess, made by putting other elements into another crystal's structure, and relaxing or resizing it with learned potentials"}, "values": {"lines_allowed_by_symmetry": 16, "strongest_line_cm-1": null, "strongest_line_percent_of_area": null, "strongest_line_efficiency_1e-9_per_cm_per_sr": null, "total_efficiency_1e-9_per_cm_per_sr": null, "lines": [{"frequency_cm-1": 11, "symmetry": "Eg", "kinetic_energy_and_motion": "Te 61%, Sn 39%"}, {"frequency_cm-1": 20, "symmetry": "A1g", "kinetic_energy_and_motion": "Te 66%, Sn 34%"}, {"frequency_cm-1": 28, "symmetry": "Eg", "kinetic_energy_and_motion": "Te 53%, Sn 47%"}, {"frequency_cm-1": 40, "symmetry": "Eg", "kinetic_energy_and_motion": "Te 52%, Sn 48%"}, {"frequency_cm-1": 45, "symmetry": "A1g", "kinetic_energy_and_motion": "Te 64%, Sn 36%"}, {"frequency_cm-1": 61, "symmetry": "A1g", "kinetic_energy_and_motion": "Te 68%, Sn 32%"}, {"frequency_cm-1": 75, "symmetry": "A1g", "kinetic_energy_and_motion": "Te 82%, Sn 18%; stretches Sn–Te"}, {"frequency_cm-1": 96, "symmetry": "Eg", "kinetic_energy_and_motion": "Te 76%, Sn 24%; stretches Sn–Te"}, {"frequency_cm-1": 99, "symmetry": "Eg", "kinetic_energy_and_motion": "Te 97%"}, {"frequency_cm-1": 99, "symmetry": "A1g", "kinetic_energy_and_motion": "Te 97%; stretches Sn–Te"}, {"frequency_cm-1": 110, "symmetry": "Eg", "kinetic_energy_and_motion": "Te 63%, Sn 37%"}, {"frequency_cm-1": 118, "symmetry": "Eg", "kinetic_energy_and_motion": "Te 50%, Sn 50%; stretches Sn–Te"}, {"frequency_cm-1": 121, "symmetry": "Eg", "kinetic_energy_and_motion": "Sn 51%, Te 49%; stretches Sn–Te"}, {"frequency_cm-1": 150, "symmetry": "A1g", "kinetic_energy_and_motion": "Te 51%, Sn 49%; stretches Sn–Te"}, {"frequency_cm-1": 162, "symmetry": "A1g", "kinetic_energy_and_motion": "Sn 60%, Te 40%; stretches Sn–Te"}, {"frequency_cm-1": 169, "symmetry": "A1g", "kinetic_energy_and_motion": "Sn 67%, Te 33%; stretches Sn–Te"}], "optical_modes_by_where_symmetry_allows_them": {"Raman": "8A1g + 8Eg", "infrared": "8A2u + 8Eu"}}, "ground_state": {"method": "r²SCAN+rVV10", "program": "dft", "energy_above_hull_meV_per_atom": 2, "magnetic_order": "none"}, "notes_on_the_results": {"notes": ["In r²SCAN+rVV10 the crystal has no gap, so any laser would be in resonance.", "The lowest frequency is too near zero to tell whether the crystal would distort, since for such a vibration a real one under 20 cm⁻¹ can't be told from an imaginary one.", "In its harmonic spectrum, by frozen waves, a mode at Γ or on the zone's boundary is too soft, beside the calculation's noise, to be sure of its frequency or that it's real."]}, "run_times": {"this_property": ["r²SCAN+rVV10 finite-difference Γ-point phonons with their ground state (17 atoms, 196 k-points): 23 min on 16 vCPUs (Intel Xeon)."]}}